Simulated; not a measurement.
{"formula": "Ra3Sc2UO9", "space_group": "P-3m1", "property": "electric field gradients and quadrupole couplings", "method": {"name": "r²SCAN", "program": "dft", "known_error": "In our tests on 74 crystals, 83 quadrupole couplings of various elements lay typically 10% from the measured ones, and within 25% four times in five, though small ones can be far off."}, "notes": ["The gradients are for atoms at rest. Vzz is the tensor's principal value of largest size. A coupling is the size of eQVzz/h, for the isotope's tabulated quadrupole moment Q (Stone, IAEA, INDC(NDS)-0833, 2021). A site's number counts its element's sites in the structure's order. The gradients are calculated with harder PAW data than usual, which can change the gradients at elements other than U by about a tenth.", "Spin–orbit coupling is left out, which can move the gradients at and beside U. In our tests it moved some heavy elements' by next to nothing, and Bi's in Bi₂Se₃ by over half.", "The remaining notes are on the crystal's structure and ground state.", "Nearly all the compounds of Ra from which the hull is built are copies of like elements' compounds, so a missing competing phase is likelier than usual.", "Where empty 5f levels set the gap, that in r²SCAN can be far narrower than a hybrid functional's, and we haven't tested it against measurement.", "With spin–orbit coupling a gap in r²SCAN is usually too narrow, so it needn't be nearer the real one than the gap without."], "structure": {"cell": {"a": 6.012, "c": 7.411}, "sites": [["Ra", "1a", 0, 0, 0], ["Ra", "2d", "1/3", "2/3", 0.3207], ["Sc", "2d", "1/3", "2/3", 0.8511], ["U", "1b", 0, 0, 0.5], ["O", "3e", 0.5, 0, 0], ["O", "6i", 0.1639, 0.8361, 0.6629]], "relaxed_in": "r²SCAN", "starting_structure": "a guess, made by putting other elements into another crystal's structure, with its cell estimated from like compounds, by learned potentials and a fit to DFT's volumes"}, "values": {"sites": {"Ra1": {"Vzz_1e21_V_per_m2": 11.0, "asymmetry": 0.0}, "Ra2": {"Vzz_1e21_V_per_m2": -3.44, "asymmetry": 0.0}, "Sc": {"Vzz_1e21_V_per_m2": 0.54, "asymmetry": 0.0, "isotope": "45Sc", "quadrupole_coupling_size_MHz": 2.88, "highest_NQR_line_MHz": 0.618}, "U": {"Vzz_1e21_V_per_m2": -0.21, "asymmetry": 0.0, "Vzz_axis": "along c"}, "O1": {"Vzz_1e21_V_per_m2": -0.34, "asymmetry": 0.55, "isotope": "17O", "quadrupole_coupling_size_MHz": 0.213, "highest_NQR_line_MHz": 0.061}, "O2": {"Vzz_1e21_V_per_m2": 1.15, "asymmetry": 0.03, "isotope": "17O", "quadrupole_coupling_size_MHz": 0.712, "highest_NQR_line_MHz": 0.214}}}, "ground_state": {"method": "r²SCAN", "program": "dft", "energy_above_hull_meV_per_atom": 0, "magnetic_order": "none"}, "run_times": {"this_property": ["r²SCAN single point with electric field gradients (15 atoms, 144 k-points, 800 eV cutoff): 74 s on 4 vCPUs (Intel Xeon)."]}}